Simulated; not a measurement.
{"series": "Capture at the levels of Al_Hf–Y_Hf in Hf₀.₅Zr₀.₅O₂ in hafnia's polar orthorhombic form, with Hf and Zr in alternate (001) planes", "what_changes": "the charge", "about": "These values are gathered from the members' own records, and the series may have further members that aren't given here. A pair of members is compared in the methods that have both. The methods disagree on it if two put it in opposite orders, each by more than any stated margin, and it's otherwise too close to tell if one is within that margin. Signs are counted likewise. A percentage is null where the mean size is within the margin. Agreement between methods doesn't show that they're right.", "quantities": [{"quantity": "the level above the valence band, in eV", "methods_and_checks": ["DFT, in supercells of 120 to 224 sites, with the screened hybrid HSE06, r²SCAN with 1/ε∞ of exact exchange (DD-r²SCAN), the middle-range hybrid HISS and plain r²SCAN. Each has its own band edges and its own curves, along the line between the two charges' minima. A small v is a vacancy. HSE06's levels passed their lab check, missing 55 measured ones, mostly in Si, Ge and GaN, by 0.13 eV on average (10% of the gap), while HISS's and r²SCAN's failed it. HSE06's differences within a host missed by 0.14 eV, nearly their own mean size, its only three in oxides were about 0.4 eV too shallow, and no gate oxide or silicon nitride was checked."], "members": [{"member": "(0/-1)", "note": "-1 is never the stable charge. Its own record has further notes.", "DD-r²SCAN": 1.84, "HISS": 2.24, "r²SCAN": 0.64}, {"member": "(-1/-2)", "note": "-1 is never the stable charge.", "HSE06": 1.31, "DD-r²SCAN": 1.73, "HISS": 1.87, "r²SCAN": 0.65}]}, {"quantity": "the mean of the two charges' relaxation energies, in eV", "methods_and_checks": ["DFT, in supercells of 120 to 224 sites, with the screened hybrid HSE06, r²SCAN with 1/ε∞ of exact exchange (DD-r²SCAN), the middle-range hybrid HISS and plain r²SCAN. Each has its own band edges and its own curves, along the line between the two charges' minima. A small v is a vacancy. These missed their lab check: 20 in HSE06, mostly in GaN, were too large by 0.17 eV on average (53% of their mean), as an offset and not a factor, though changes within a host were good to 28%."], "members": [{"member": "(0/-1)", "note": "-1 is never the stable charge. Its own record has further notes. HSE06's and HISS's rest on an extended curve. In r²SCAN the relaxation energy of Al_Hf–Y_Hf(0) is from a calculated point that the curves leave out, where the carrier has partly spread.", "HSE06": 3.43, "DD-r²SCAN": 3.53, "HISS": 4.22}, {"member": "(-1/-2)", "note": "-1 is never the stable charge. r²SCAN's rests on an extended curve.", "HSE06": 1.42, "DD-r²SCAN": 1.47, "HISS": 1.59, "r²SCAN": 1.22}]}, {"quantity": "the classical barrier to capturing an electron, in eV, where the level is in the gap and the curves give one under 2.5", "methods_and_checks": ["DFT, in supercells of 120 to 224 sites, with the screened hybrid HSE06, r²SCAN with 1/ε∞ of exact exchange (DD-r²SCAN), the middle-range hybrid HISS and plain r²SCAN. Each has its own band edges and its own curves, along the line between the two charges' minima. A small v is a vacancy. These missed their lab check: half of 16 in HSE06 were 0.12 to 2.3 eV where the measured activation energy is under 0.09, so a high one doesn't show that the real capture is slow."], "members": [{"member": "(0/-1)", "note": "-1 is never the stable charge. Its own record has further notes. HSE06's, DD-r²SCAN's, HISS's and r²SCAN's rest on an extended curve.", "HSE06": 0.01, "DD-r²SCAN": 0.0, "HISS": 0.02, "r²SCAN": 0.0}, {"member": "(-1/-2)", "note": "-1 is never the stable charge."}]}, {"quantity": "the classical barrier to capturing a hole, in eV, where the level is in the gap and the curves give one under 2.5", "methods_and_checks": ["DFT, in supercells of 120 to 224 sites, with the screened hybrid HSE06, r²SCAN with 1/ε∞ of exact exchange (DD-r²SCAN), the middle-range hybrid HISS and plain r²SCAN. Each has its own band edges and its own curves, along the line between the two charges' minima. A small v is a vacancy. These missed their lab check: half of 16 in HSE06 were 0.12 to 2.3 eV where the measured activation energy is under 0.09, so a high one doesn't show that the real capture is slow."], "members": [{"member": "(0/-1)", "note": "-1 is never the stable charge. Its own record has further notes."}, {"member": "(-1/-2)", "note": "-1 is never the stable charge. DD-r²SCAN's, HISS's and r²SCAN's rest on an extended curve.", "HSE06": 0.0, "DD-r²SCAN": 0.04, "HISS": 0.02, "r²SCAN": 0.05}]}]}